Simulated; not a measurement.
{"formula": "SrCa2MgPd", "space_group": "P4/mmm", "property": "orbital make-up of the electronic states", "method": {"name": "r²SCAN, with Löwdin's projections of the states", "program": "our DFT code", "known_error": "In our tests on 61 crystals, our DFT code and VASP agreed within 0.05 eV on a centre and 1 point on a share nine times in ten, but another choice of orbitals often changes a share by 10 to 60% of itself, and typically moves a centre by 0.1 eV, or by 0.3 for an early metal's d and 0.7 for a metal's p."}, "notes": ["Our DFT code projects the states on free atoms' orbitals, made orthogonal by Löwdin's method, and our own script averages over energy, so counts and shares are approximate.", "A shell's centre is the mean energy of the middle 80% of its filled states, over all its element's atoms, and its marks are the means around their 10% and 90% points. Its count includes its share of the bonds, so a formally empty shell has one too.", "Energies are from the Fermi level, and states are counted down to −12 eV. A shell may have gaps between its marks, so its centre is a mean and needn't be a level. Weight in a distant band can pull a mark far out, and the centre too.", "Densities of states are of both spins, and are converged to about 5%, except beside narrow peaks and in dips. Those at the Fermi level are averaged over about 0.1 eV, so beside a steep edge they take in its tail.", "The empty d shells of Sr and Ca are projected on for the shares, and not for the counts.", "The d shells of Sr and Ca are wide enough to take in part of the neighbours' states, so their weight at the Fermi level can be too high.", "The remaining notes are on the crystal's structure and ground state.", "r²SCAN can give a metal moments that are too large, or that the real one lacks, and can choose the wrong order."], "caution": "Some of these results are doubtful; see the notes after them.", "values": {"filled_shells": {"Pd 4d": {"electrons_per_atom": 9.7, "centre_eV": -3.2, "lower_mark_eV": -3.4, "upper_mark_eV": -3.0}}, "states_at_the_fermi_level_per_eV_per_atom": 0.57, "mean_states_per_eV_per_atom_in_ranges_from_the_fermi_level": {"−1.5 to 0 eV": 0.54, "−0.3 to 0 eV": 0.65, "0 to 0.3 eV": 0.56, "0 to 1.5 eV": 0.77}, "shares_at_the_fermi_level_percent": {"Ca 3d": 29, "Sr 4d": 29, "Pd 4d": 2, "the rest": 40}, "states_at_the_fermi_level_per_eV_per_atom_of_its_element": {"Sr 4d": 0.82, "Ca 3d": 0.41, "Pd 4d": 0.068}}, "structure": {"cell": {"a": 5.593, "c": 5.386}, "sites": [["Sr", "1a", 0, 0, 0], ["Ca", "2e", 0, 0.5, 0.5], ["Mg", "1c", 0.5, 0.5, 0], ["Pd", "1d", 0.5, 0.5, 0.5]], "relaxed_in": "r²SCAN", "starting_structure": "a calculated one from the Alexandria database"}, "ground_state": {"method": "r²SCAN", "program": "our DFT code", "energy_above_hull_meV_per_atom": 86, "magnetic_order": "ferromagnetic"}, "notes_on_the_results": {"notes": ["Within 1.5 eV of the Fermi level the density of states, per eV and atom and averaged over about 0.1 eV, is highest (1.14) at the upper end of that range. Within 1.5 eV of the Fermi level it is lowest (0.38) at the lower end of that range.", "The rest of the states lies in shells that aren't named, such as most elements' outer s, or in no orbital, as between the atoms. At the Fermi level it is so large that the named shells are a poor description. Most metals' empty p shells aren't projected on, so their neighbours' counts and shares take in part of that weight."]}, "run_times": {"this_property": ["Our DFT code, r²SCAN single point with density of states, 6 runs (5 atoms, 12×12×12 k-mesh for the density of states, spin-polarised): from 15 s (7×7×7 k-mesh) to 72 s (10×10×10 k-mesh) on 16 vCPUs, summing to 4.7 min.", "Of these, the runs added for the analysis of the shells (methods run: r²SCAN) used 35 vCPU-minutes.", "Of these, the runs added for the analysis of the Fermi level (methods run: r²SCAN) used 40 vCPU-minutes.", "A calculation may also rest on runs that weren't added for it."]}}